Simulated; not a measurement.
{"formula": "LaB3O6", "space_group": "C2/c", "property": "self-trapping of a carrier as a small polaron", "of": {"carrier": "electron"}, "method": {"name": "r²SCAN supercell at one k-point, searched from several distortions in PBEsol, with the carrier's self-interaction avoided by taking its energy from an orbital of the distorted, neutral cell and its forces from a run with a twentieth of it, and corrected for the cell's size", "program": "VASP 6.6.1, with our DFT code for the permittivities, and pydefect 0.10.1 for the correction", "known_error": "In 34 cases in oxides and halides, of which only three were free holes, it agreed with measurement on whether a carrier traps itself."}, "notes": ["The remaining notes are on the crystal's structure and ground state.", "The gap in r²SCAN is typically 20 to 30% too narrow, by our tests."], "caution": "Some of these results are doubtful; see the notes after them.", "structure": {"cell": {"a": 9.943, "b": 8.177, "c": 6.515, "beta": 127.09}, "sites": [["La", "4e", 0, 0.1994, 0.25], ["B", "4e", 0, 0.7784, 0.25], ["B", "8f", 0.2264, 0.4304, 0.08], ["O", "8f", 0.1029, 0.3123, 0.9893], ["O", "8f", 0.1062, 0.1142, 0.7163], ["O", "8f", 0.2012, 0.4162, 0.4957]], "relaxed_in": "r²SCAN", "starting_structure": "a measured one from the Crystallography Open Database"}, "values": {"trapping_energy_eV": null}, "ground_state": {"method": "r²SCAN", "program": "our DFT code", "energy_above_hull_meV_per_atom": 7, "magnetic_order": "none"}, "notes_on_the_results": {"notes": ["The supercell has 80 atoms, and its images lie 9.9 Å apart. In that cell, at one mean-value k-point, away from Γ, VASP relaxed two starting distortions with PBEsol, and then with r²SCAN the lowest that stayed localised. In r²SCAN, at that k-point, the undistorted cell's lowest empty orbital is 99% on La, counting only what lies within spheres about the atoms, which would miss much of it if it is s-like. The electron's level is the energy of the lowest empty orbital of the distorted, neutral cell.", "Self-trapping energy: not settled, since the electron is bound by 0.91 eV on La, whose empty 4f levels r²SCAN puts too low, so neither the site nor the energy can be trusted.", "In the lowest state whose relaxation finished in r²SCAN, the electron traps itself and gains 0.91 eV over a free one at the conduction-band bottom, and its level lies 1.94 eV below that edge. These numbers, and the structure below, are only for information and may be wrong.", "99% of its orbital is on one La. The La's 10 bonds to O, of 2.40 to 2.83 Å, change by between −0.01 and +0.13 Å.", "These energies already include pydefect's correction for the cell's small size, mostly for the ions' polarisation beyond it. It lowers the electron's energy by 0.45 eV and deepens its level by 0.88 eV, but those parts depend on the supercell. The correction uses a high-frequency permittivity of 2.9 to 3.3 by axis, and a static permittivity of 8.1 to 9.5 by axis.", "Another form of this crystal is 5 meV per atom lower, so this one may be unstable to a distortion that this supercell can't hold."]}, "run_times": {"this_property": ["Our DFT code, r²SCAN single point (20 atoms, 48 k-points): 12 s on 4 vCPUs (AMD EPYC).", "Our DFT code, r²SCAN DFPT Γ-point phonons, permittivity and Born charges with their ground state (20 atoms, 48 k-points, further k-points of its own for the field's response): 25 s on 16 vCPUs (AMD EPYC).", "pydefect, finite-size charge corrections, 3 runs: 2 to 3 s each on 4 vCPUs (AMD EPYC), summing to 8 s."]}}